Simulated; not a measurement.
{"formula": "Cd2SnGeP4", "space_group": "I-4", "property": "point defect", "of": {"defect": "In on Cd's site", "site": ["Cd", "2a", 0, 0, 0]}, "method": {"name": "HSE06 supercell at one k-point, with the atoms held where r²SCAN left them after a search in PBEsol, and corrected for its size", "program": "VASP 6.6.1, with our DFT code for the band gap and the permittivities, and pydefect 0.10.1 for the correction", "known_error": "Twenty donors' levels were 0.13 eV from measured ones on average, but the eight deeper than 0.1 eV were 0.3 off and the worst 1.2."}, "notes": ["Only the nearest neighbours are listed, so longer bonds may be left out.", "A shallow level's depth isn't the hybrid's own, since the model takes its mass and permittivity from the study in r²SCAN."], "caution": "Some of these results are doubtful; see the notes after them.", "structure": {"cell": {"a": 5.845, "c": 11.227}, "sites": [["Cd", "2a", 0, 0, 0], ["Cd", "2c", 0, 0.5, 0.25], ["Sn", "2b", 0, 0, 0.5], ["Ge", "2d", 0, 0.5, 0.75], ["P", "8g", 0.2293, 0.2649, 0.6309]], "relaxed_in": "r²SCAN", "starting_structure": "a calculated one from the Open Quantum Materials Database"}, "values": {"host_band_gap_eV": 1.4, "stable_charges": [1, 0], "further_charges_may_be_stable": true, "transition_levels": [{"charges": "+1/0", "above_valence_band_eV": 1.4, "below_conduction_band_eV": 0.0, "kind": "shallow donor"}]}, "ground_state": {"method": "r²SCAN", "program": "our DFT code", "energy_above_hull_meV_per_atom": 4, "magnetic_order": "none"}, "notes_on_the_results": {"notes": ["Charges from +1 to −1 were calculated, in a supercell of 48 atoms whose images lie 10.8 Å apart. There, at one mean-value k-point, away from Γ, VASP relaxed eleven defect structures with PBEsol, and then, with r²SCAN, the best at each charge that the defect held. A relaxation stops, often at its first step in the second functional, once it is predicted to gain under 4 meV more in the first or 8 meV in the second, and that gain is counted. One that runs out of steps may have up to 50 meV left. The size correction (after Kumagai and Oba) uses a static permittivity of 13.4. Of two sites it is on the one that is lowest at a charge of +1, by 0.05 eV in PBEsol. Its other charges were started only there, and on another site its levels may differ.", "VASP then ran HSE06 on two of the defect's structures and on the perfect cell, with the atoms held. Those are the states that were stable in r²SCAN or might become so, and the hybrid hasn't tested any other charge. The valence-band top is the perfect cell's highest level, moved by r²SCAN's step from its k-point to the true top, and the gap of 1.4 eV is HSE06's by our DFT code. These values leave out spin–orbit coupling, which hardly changes the ground state's gap.", "As the Fermi level rises through the gap, the defect's charge goes from +1 to 0. (+1/0) is shallow: no deeper state of its electron was found, and a hydrogen-like model with a calculated band mass of 0.11 free-electron masses binds it by under 0.01 eV. No negative state was found to be stable in the gap.", "Counting from the valence-band top, the study from r²SCAN's energies, in the same gap, has (+1/0) shallow, under 0.01 eV from the conduction-band bottom by a hydrogen-like model.", "At a charge of +1, it has 4 P at 2.55 Å, where Cd had 4 P at 2.56 Å.", "At a charge of −1 the extra electrons spread widely from each of the search's usual starting structures that settled in PBEsol, whose conduction band lies too low. So three distorted starting structures were relaxed again at a k-point where that band lies 0.23 eV higher. None gave a settled structure with those electrons localised in the gap. A DX centre isn't ruled out.", "The remaining notes are on the crystal's structure and ground state.", "At its size, the gap in r²SCAN is typically 20 to 40% too narrow, by our tests, and can be under half the real one."]}, "run_times": {"this_property": ["Our DFT code, r²SCAN single point (8 atoms, 4×4×4 k-mesh): 6 s on 4 vCPUs (Intel Xeon 6975P-C).", "Our DFT code, HSE06 single point with band energies (8 atoms, 75 k-points, bands at 3 k-points): 63 s on 16 vCPUs (AMD EPYC).", "Our DFT code, r²SCAN single point with band energies (8 atoms, 5×5×5 k-mesh, bands at 4 k-points): 11 s on 4 vCPUs (AMD EPYC).", "Our DFT code, r²SCAN DFPT Γ-point phonons, permittivity and Born charges with their ground state (8 atoms, 128 k-points, further k-points of its own for the field's response): 97 s on 16 vCPUs (AMD EPYC).", "pydefect, finite-size charge corrections, 12 runs: 2 s each on 4 vCPUs, summing to 24 s.", "Its runs, timed or not, include those on the perfect crystal, and the semilocal search for the defect's structures."]}}